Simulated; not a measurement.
{"formula": "YCuTe2", "space_group": "P3m1", "property": "point defect", "of": {"defect": "Ni on Cu's site"}, "method": {"name": "r²SCAN+rVV10 supercell at one k-point, searched from several starting structures in PBEsol, corrected for its size, and set against HSE06's band edges", "program": "VASP 6.6.1, with our DFT code for the band edges and the permittivity, and pydefect 0.10.1 for the correction", "known_error": "Twenty-nine levels of Ti to Cu, nearly all in tetrahedral semiconductors, were 0.2 eV from measured ones on average, but both in gaps of over 3.5 eV were 0.8 too high; formation energies were 0.5 eV off for Schottky and Frenkel pairs, nearly all in halides, and a like calculation of neutral oxygen vacancies was 0.8 eV off."}, "notes": ["Charges from +3 to −1 were calculated, in a supercell of 48 atoms whose images lie 11.0 Å apart. There, at one mean-value k-point, away from Γ, VASP relaxed 23 defect structures with PBEsol, and then, with r²SCAN+rVV10, the best at each charge that the defect held. A relaxation stops, often at its first step in the second functional, once it is predicted to gain under 4 meV more in the first or 8 meV in the second, and that gain is counted. One that runs out of steps may have up to 50 meV left. The size correction (after Kumagai and Oba) uses a static permittivity of 13.5 to 18.2 by axis.", "The remaining notes are on the crystal's structure and ground state.", "r²SCAN+rVV10 puts Cu's and Ag's filled d levels too high, so such a compound's gap is typically 0.6 to 1.1 eV too narrow, and can close.", "With spin–orbit coupling a gap in r²SCAN+rVV10 is usually too narrow, so it needn't be nearer the real one than the gap without."], "caution": "Some of these results are doubtful; see the notes after them.", "structure": {"cell": {"a": 4.323, "c": 6.856}, "sites": [["Y", "1a", 0, 0, 0], ["Cu", "1b", "1/3", "2/3", 0.3732], ["Te", "1b", "1/3", "2/3", 0.7523], ["Te", "1c", "2/3", "1/3", 0.2771]], "relaxed_in": "r²SCAN+rVV10", "starting_structure": "a calculated one from the Open Quantum Materials Database"}, "values": {"host_band_gap_eV": 1.13, "stable_charges": [0, -1], "further_charges_may_be_stable": true, "transition_levels": [{"charges": "0/-1", "above_valence_band_eV": 0.41, "below_conduction_band_eV": 0.71}], "formation_energy_with_fermi_level_at_valence_band_top_eV": {"+1": 1.02, "0": 0.77, "-1": 1.18}, "formation_energy_with_fermi_level_in_mid_gap_eV": 0.62, "growth_for_these_energies": {"favours_the_defect": "most", "chemical_potentials_from_elements_at_0_K_eV": {"Ni": -0.35, "Cu": 0.0}, "in_equilibrium_with": ["the phases into which the crystal would decompose, in its place", "elemental Cu", "solid Cu₇Te₄ from OQMD", "solid NiTe₂ from the Materials Project"]}, "unpaired_electrons": {"0": 1, "-1": 0}, "capture_of_a_carrier": {"charge_before": 0, "captures": "electron", "zero_phonon_line_eV": 0.72, "relaxation_energy_eV": 0.17, "mean_phonon_energy_meV": 16, "huang_rhys_factor": 10.9, "classical_barrier_to_nonradiative_capture_eV": 0.44, "emission_peak_if_radiative_eV": 0.55, "emission_width_at_300_K_eV": 0.22}}, "ground_state": {"method": "r²SCAN+rVV10", "program": "our DFT code", "energy_above_hull_meV_per_atom": 29, "magnetic_order": "none"}, "notes_on_the_results": {"notes": ["Aligned by the mean electrostatic potential, HSE06's valence-band top lies 0.28 eV below r²SCAN+rVV10's, and its conduction-band bottom 0.09 eV above r²SCAN+rVV10's, whose gap is 0.76 eV with the supercell's settings. These values leave out spin–orbit coupling, which narrows the ground state's gap by 0.23 eV. Unless it is said below, a deep level stays put while those edges move, so its depth changes by that edge's shift.", "No positive state was found to be stable in the gap (though the crossing (+1/0) lies only 0.25 eV inside the valence band).", "At a charge of 0, with one unpaired electron and 71% of the atoms' spin on one Ni, it has 4 Te at 2.53 to 2.62 Å, where Cu had 4 Te at 2.59 Å. At a charge of −1, it has 4 Te at 2.49 to 2.75 Å, where Cu had 4 Te at 2.59 Å, and lies 0.3 Å off the site.", "These energies put the crystal 29 meV per atom above its competing phases of other formulas, which is within the functional's error, so it is taken as level with them, which narrows the chemical potentials' range or fixes them.", "At a charge of 0 the defect can capture an electron from the conduction-band bottom, which frees 0.72 eV. The atoms then move, by 2.4 amu^½ Å in mass-weighted distance, and give 0.17 eV to phonons, so the emission peaks at 0.55 eV. Of that relaxation, 0.05 eV is the correction for the cell's size, mostly for the ions' polarisation beyond it. The motion and its forces are only those within the cell. By the forces that set off that motion, the phonons' mean energy is 16 meV, and so the Huang–Rhys factor is 11. That makes the band 0.12 eV wide at half its height in the cold, and 0.22 eV at 300 K. The two states' parabolas cross 0.44 eV up, which is the classical barrier to capture without light. Any error in HSE06's gap passes into these energies. Stiff modes rule the phonons' mean energy, so the Huang–Rhys factor is a lower bound. This isn't the light of a transition within Ni's own d or f shells, which wasn't calculated. In our tests in GaN, this method's emission peaks were 0.15 to 0.9 eV too low.", "Where Ni has a partly filled d or f shell, its levels are less sure, since r²SCAN misplaces such a shell. At a charge of +1 the defect misses being stable only because an empty level with a wide orbital is taken to move with the valence-band top. If that level is really the defect's own, the defect may turn positive in the gap after all.", "With the Fermi level at the valence-band top, the formation energy is 2.59 eV at a charge of +3. By these runs that charge is never stable, and in a larger cell the defect may not keep it.", "At a charge of +1, where it isn't stable, the last carriers may be the band's own, which only so small a cell holds near the defect. Only the nearest neighbours are listed, so longer bonds may be left out.", "The remaining notes are on the crystal's structure and ground state.", "Another structure of this formula, one from the Materials Project in space group P2/m, lies 7 meV per atom below the crystal."]}, "run_times": {"this_property": ["Our DFT code, r²SCAN single point, 2 runs (4 atoms): 6 s (108 k-points) and 9 s (450 k-points) on 4 vCPUs (AMD EPYC).", "Our DFT code, r²SCAN single point with band energies, 3 runs (4 atoms, 243 k-points): from 10 s (bands at 12 k-points) to 15 s (bands at 142 k-points) on 4 vCPUs (AMD EPYC), summing to 36 s.", "Our DFT code, HSE06 single point with band energies (4 atoms, 196 k-points, bands at 3 k-points): 43 s on 16 vCPUs (AMD EPYC).", "Our DFT code, HSE06 single point (4 atoms, 196 k-points): 27 s on 16 vCPUs (AMD EPYC).", "Our DFT code, r²SCAN single point with band energies (4 atoms, 240 k-points, bands at 4 k-points): 5 s on 4 vCPUs (AMD EPYC).", "Our DFT code, r²SCAN DFPT Γ-point phonons, permittivity and Born charges with their ground state (4 atoms, 196 k-points, 700-point k-mesh for the density and further k-points of its own for the field's response): 81 s on 4 vCPUs (AMD EPYC).", "pydefect, finite-size charge corrections, 26 runs: 2 to 3 s each on 4 vCPUs, summing to 55 s.", "Its runs, timed or not, include those on the perfect crystal, and any on an element, but not those behind its hull of competing phases."]}}